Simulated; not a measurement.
{"material": "amorphous C₅₃H₄₇ at 1.738 g/cm³", "family": "covalent amorphous films", "design": {"base": "C", "second": "H", "second_percent": 47, "third": null, "third_percent": 0, "fourth": null, "fourth_percent": 0, "packing": 75}, "nominal_atomic_percent": {"C": 53.0, "H": 47.0}, "method": "One cell of this glass, which learned potentials quenched from the melt and DFT then relaxed. One cell's values scatter about the glass's. Springs hindered gas molecules from forming while it was hot, and where there is Si they also hinder any O from bonding to C or H. The density is an input. So fast a quench leaves far more dangling bonds than a real film has, and the composition may really crystallise or unmix. VASP then calculated the cells in r²SCAN+rVV10 at one k-point, without spin. A cell counts as relaxed if no force is over 0.15 eV/Å. A learned potential proposes how the ions follow a strain or a field, and directions in which it slides are pinned. That can leave one cell's modulus a fifth too high. The moduli are Voigt's averages, an upper bound. Neighbours are counted within 0.4 Å of the sum of their covalent radii but not across four-membered rings, and their means are over the atoms other than hydrogen. The mean bond length averages each kind of bond's median, and leaves out bonds to hydrogen. The formation energy is from the elements' crystals and molecules, whose runs had their own cutoff and k-meshes, with no correction. The electrons' responses are plain r²SCAN's. The spectrum is of independent electrons on a finer mesh, with the empty bands raised by HSE06's shift. The index is at 633 nm, from ε∞ in a finite field, with that spectrum's dispersion. A defect's absorption can pull a cell's index below √ε∞.", "check_against_measurements": {"summary": "Against measurements on deposited films, at their measured densities, this method's mean error, and its root-mean-square error in a change, were: Young's modulus 15% high and 31% (9 cases, and 4 with no value); index 31% high and 76% (10 cases, and 7 with no value); dielectric constant κ 4% low and 23% (13 cases, and 1 with no value). Over amorphous materials of all sorts, they were 1% high and 2% for 50 bond lengths, and 1% high and 13% for 53 coordination numbers. The index did no better than predicting no change. No formation energy or thermal conductivity was compared.", "properties": {"Young's modulus": {"bar": "missed, with an error in a change of 31%, against a bar of 22% and 143% for predicting no change", "least_change_taken_as_resolved": "37%"}, "dielectric constant κ": {"bar": "missed, with an error in a change of 23%, against a bar of 15% and 40% for predicting no change", "least_change_taken_as_resolved": "27%"}, "mean bond length": {"bar": "missed, with an error in a change of 2.7% among films, against a bar of 2% and 22% for predicting no change", "least_change_taken_as_resolved": "4%"}, "mean coordination number": {"bar": "missed, with an error in a change of 13% (15% among films), against a bar of 10% and 69% for predicting no change", "least_change_taken_as_resolved": "17%"}}, "failed": {"refractive index": "an error in a change of 76%, against a bar of 3.5% and 18% for predicting no change"}}, "atoms_in_the_cell": {"C": 79, "H": 70}, "density_g_per_cm3": 1.738, "youngs_modulus_gpa": 85.495, "mean_coordination": 3.418, "mean_bond_length_angstrom": 1.482, "formation_energy_ev_per_atom": 0.098, "pressure_gpa": 6.97, "bulk_modulus_gpa": 83.392, "shear_modulus_gpa": 32.162, "hse06_gap_between_levels_at_gamma_ev": 0.376, "failures": ["It gave no response to a field. The electrons didn't reach self-consistency."], "structure_from_the_learned_potential": {"cubic_cell_side_angstrom": 9.913, "positions_angstrom": {"C": [[9.458, 9.024, 5.842], [9.381, 2.922, 3.53], [8.85, 3.576, 0.425], [9.629, 3.374, 4.957], [2.82, 1.024, 7.637], [9.906, 3.119, 1.108], [7.707, 6.655, 5.291], [6.468, 6.158, 4.603], [7.704, 8.843, 9.885], [1.057, 2.227, 0.578], [7.699, 4.37, 0.96], [0.726, 7.734, 2.83], [6.791, 2.47, 5.672], [9.111, 0.209, 8.697], [8.831, 5.737, 4.898], [2.611, 6.245, 4.552], [2.82, 0.681, 0.222], [5.399, 8.333, 7.823], [7.813, 0.47, 4.615], [5.844, 5.884, 8.051], [1.303, 5.723, 0.564], [5.202, 9.254, 3.192], [9.265, 8.087, 2.354], [4.255, 7.002, 2.987], [2.609, 5.01, 3.941], [0.509, 2.54, 8.05], [6.248, 4.707, 4.774], [8.253, 6.482, 9.224], [3.711, 6.994, 8.874], [6.479, 2.243, 0.154], [6.751, 8.805, 0.988], [2.709, 4.99, 7.524], [5.226, 4.191, 0.709], [2.581, 9.256, 9.355], [5.217, 5.463, 1.362], [3.844, 4.641, 6.609], [4.08, 2.512, 9.348], [7.619, 2.142, 6.842], [7.41, 1.184, 0.678], [8.607, 1.233, 6.768], [7.179, 3.897, 5.264], [2.836, 1.759, 8.941], [3.504, 8.489, 4.838], [6.463, 3.536, 0.617], [6.566, 0.192, 1.462], [5.379, 1.811, 9.176], [1.397, 6.289, 9.085], [6.079, 7.703, 1.518], [8.596, 4.355, 5.494], [7.334, 5.746, 0.275], [1.851, 0.752, 2.636], [8.668, 0.271, 5.722], [0.225, 3.675, 2.469], [6.93, 1.497, 4.556], [3.394, 8.099, 9.881], [4.246, 5.745, 2.362], [4.533, 9.367, 7.618], [1.465, 2.361, 9.144], [9.229, 8.72, 8.283], [6.22, 6.366, 1.046], [6.035, 1.701, 3.382], [2.163, 1.082, 5.215], [1.859, 1.276, 1.223], [8.391, 7.928, 9.117], [3.424, 4.74, 2.878], [2.738, 6.127, 8.486], [9.706, 8.33, 7.017], [2.366, 1.617, 3.833], [7.157, 5.61, 8.704], [2.76, 1.59, 6.352], [3.448, 7.225, 4.101], [5.019, 7.076, 8.307], [5.861, 0.426, 2.626], [5.155, 8.007, 2.544], [4.047, 3.631, 0.188], [9.721, 1.179, 7.759], [3.049, 9.512, 7.906], [8.13, 0.265, 9.654], [4.743, 9.302, 4.601]], "H": [[5.257, 5.028, 8.357], [7.787, 4.554, 2.032], [0.679, 3.859, 5.07], [6.411, 8.468, 7.457], [3.796, 0.584, 0.705], [0.841, 0.427, 2.898], [1.431, 0.298, 5.343], [4.6, 0.405, 4.952], [1.027, 2.772, 7.126], [9.69, 2.493, 5.572], [3.466, 3.747, 2.459], [0.706, 5.748, 8.44], [1.467, 7.956, 2.069], [1.51, 9.061, 9.323], [0.327, 5.915, 0.992], [6.024, 5.765, 6.987], [5.718, 2.532, 5.916], [2.46, 9.761, 2.613], [1.438, 4.652, 0.533], [6.432, 2.478, 2.724], [9.845, 4.722, 2.489], [8.854, 5.667, 3.809], [4.586, 4.001, 7.072], [8.115, 1.65, 1.368], [8.32, 3.013, 3.313], [5.558, 8.898, 5.212], [5.251, 0.729, 9.247], [3.469, 4.121, 5.743], [8.77, 4.449, 6.575], [5.092, 2.122, 3.735], [1.88, 2.583, 3.783], [7.844, 9.674, 3.801], [0.805, 6.681, 3.064], [2.002, 4.234, 4.356], [9.173, 5.946, 9.117], [3.387, 8.263, 5.889], [8.502, 7.918, 3.111], [3.422, 1.839, 3.678], [1.997, 6.446, 5.418], [2.632, 9.071, 4.555], [5.593, 6.701, 4.955], [1.288, 3.669, 2.645], [9.734, 3.36, 8.215], [2.953, 7.673, 0.862], [7.581, 2.815, 7.685], [6.559, 6.401, 3.545], [8.995, 7.476, 1.502], [1.071, 7.324, 9.083], [2.432, 4.115, 8.121], [9.812, 6.098, 5.207], [2.05, 6.129, 1.229], [3.199, 2.568, 6.267], [9.198, 9.122, 2.023], [0.61, 0.618, 7.282], [1.021, 8.284, 3.715], [4.326, 5.527, 6.225], [5.266, 4.316, 4.55], [9.675, 8.494, 4.93], [1.807, 5.145, 6.918], [8.624, 3.15, 9.379], [7.546, 4.672, 8.324], [0.144, 7.311, 6.897], [7.614, 6.67, 6.376], [4.953, 0.298, 7.097], [5.725, 1.93, 8.135], [7.868, 7.681, 4.992], [3.119, 4.154, 0.333], [4.346, 8.512, 0.277], [2.476, 8.845, 7.253], [9.594, 1.86, 3.441]]}}, "structure_relaxed_by_dft": {"cubic_cell_side_angstrom": 9.913, "positions_angstrom": {"C": [[9.441, 9.073, 5.805], [9.391, 2.96, 3.52], [8.859, 3.578, 0.418], [9.639, 3.444, 4.941], [2.774, 1.006, 7.672], [0.007, 3.125, 1.105], [7.682, 6.707, 5.3], [6.437, 6.213, 4.623], [7.766, 8.847, 0.009], [1.035, 2.175, 0.598], [7.707, 4.371, 0.96], [0.731, 7.675, 2.862], [6.782, 2.501, 5.627], [9.102, 0.253, 8.68], [8.81, 5.791, 4.899], [2.627, 6.214, 4.562], [2.814, 0.655, 0.236], [5.386, 8.337, 7.865], [7.842, 0.531, 4.539], [5.877, 5.882, 8.075], [1.31, 5.713, 0.549], [5.165, 9.275, 3.159], [9.262, 8.04, 2.409], [4.241, 7.004, 2.97], [2.661, 4.968, 3.965], [0.525, 2.564, 8.055], [6.238, 4.752, 4.763], [8.292, 6.484, 9.238], [3.709, 6.96, 8.884], [6.498, 2.255, 0.131], [6.779, 8.82, 0.995], [2.778, 4.917, 7.52], [5.231, 4.216, 0.682], [2.541, 9.226, 9.369], [5.211, 5.471, 1.327], [3.924, 4.597, 6.604], [4.09, 2.51, 9.348], [7.606, 2.18, 6.806], [7.433, 1.208, 0.693], [8.602, 1.286, 6.736], [7.169, 3.938, 5.25], [2.855, 1.736, 8.975], [3.507, 8.469, 4.859], [6.475, 3.551, 0.582], [6.581, 0.212, 1.462], [5.395, 1.801, 9.147], [1.408, 6.216, 9.045], [6.076, 7.719, 1.499], [8.587, 4.403, 5.493], [7.363, 5.754, 0.282], [1.833, 0.709, 2.667], [8.688, 0.324, 5.664], [0.24, 3.705, 2.456], [6.934, 1.532, 4.503], [3.361, 8.06, 9.888], [4.237, 5.75, 2.334], [4.465, 9.321, 7.602], [1.477, 2.327, 9.16], [9.218, 8.755, 8.26], [6.221, 6.389, 1.01], [6.004, 1.73, 3.35], [2.146, 1.081, 5.239], [1.837, 1.235, 1.248], [8.436, 7.937, 9.156], [3.457, 4.722, 2.88], [2.774, 6.068, 8.48], [9.657, 8.361, 7.001], [2.322, 1.617, 3.839], [7.201, 5.609, 8.702], [2.767, 1.57, 6.363], [3.445, 7.211, 4.097], [5.058, 7.074, 8.373], [5.834, 0.454, 2.596], [5.137, 8.024, 2.518], [4.044, 3.607, 0.21], [9.703, 1.227, 7.734], [2.974, 9.468, 7.913], [8.18, 0.291, 9.681], [4.716, 9.321, 4.578]], "H": [[5.286, 5.022, 8.37], [7.783, 4.538, 2.04], [0.668, 3.983, 5.02], [6.397, 8.507, 7.496], [3.788, 0.553, 0.729], [0.818, 0.379, 2.926], [1.426, 0.278, 5.364], [4.545, 0.429, 4.919], [1.061, 2.814, 7.142], [9.755, 2.581, 5.579], [3.528, 3.72, 2.478], [0.735, 5.636, 8.407], [1.466, 7.916, 2.095], [1.461, 9.048, 9.37], [0.331, 5.924, 0.971], [6.031, 5.799, 7.0], [5.708, 2.541, 5.88], [2.456, 9.725, 2.662], [1.446, 4.641, 0.554], [6.377, 2.518, 2.688], [9.851, 4.752, 2.46], [8.825, 5.716, 3.806], [4.678, 3.964, 7.065], [8.11, 1.68, 1.406], [8.327, 3.043, 3.291], [5.562, 8.959, 5.181], [5.271, 0.715, 9.233], [3.558, 4.076, 5.73], [8.763, 4.481, 6.577], [5.058, 2.126, 3.735], [1.768, 2.544, 3.769], [7.895, 9.743, 3.714], [0.814, 6.613, 3.066], [2.119, 4.156, 4.41], [9.214, 5.944, 9.141], [3.466, 8.219, 5.916], [8.51, 7.895, 3.185], [3.367, 1.887, 3.668], [2.021, 6.404, 5.442], [2.596, 9.034, 4.656], [5.561, 6.729, 5.021], [1.306, 3.718, 2.636], [9.773, 3.402, 8.253], [2.917, 7.633, 0.87], [7.548, 2.86, 7.651], [6.499, 6.483, 3.567], [8.965, 7.419, 1.568], [1.07, 7.25, 8.996], [2.522, 4.04, 8.13], [9.797, 6.155, 5.2], [2.063, 6.143, 1.195], [3.294, 2.511, 6.255], [9.206, 9.078, 2.07], [0.604, 0.67, 7.266], [1.038, 8.205, 3.76], [4.383, 5.501, 6.226], [5.256, 4.36, 4.534], [9.609, 8.505, 4.903], [1.876, 5.055, 6.904], [8.609, 3.118, 9.391], [7.587, 4.666, 8.317], [9.896, 7.306, 6.872], [7.589, 6.716, 6.389], [4.854, 0.236, 7.021], [5.713, 1.92, 8.097], [7.835, 7.74, 5.005], [3.104, 4.1, 0.394], [4.309, 8.486, 0.292], [2.372, 8.797, 7.284], [9.605, 1.893, 3.451]]}}, "run_times": ["melt and quenches on learned NEPs in LAMMPS, and an anneal on PET-MAD-S 1.6, 6 runs (149 atoms): 6,809 to 8,679 s each on 4 vCPUs (AMD EPYC).", "r²SCAN+rVV10 relaxation in VASP, 5 runs (149 atoms): 327 to 1,593 s each on 16 vCPUs (AMD EPYC).", "r²SCAN response to a field in VASP (149 atoms): 822 s on 16 vCPUs (Intel Xeon).", "r²SCAN+rVV10 force constants in VASP (149 atoms): 465 s on 16 vCPUs (AMD EPYC).", "r²SCAN+rVV10 elastic constants in VASP, 5 runs (149 atoms): 522 to 745 s each on 16 vCPUs (Intel Xeon).", "HSE06 levels in VASP, 3 runs (149 atoms): 62 to 321 s each on 16 vCPUs (AMD EPYC, Intel Xeon).", "r²SCAN optical spectrum in VASP, 3 runs (149 atoms): 315 to 590 s each on 16 vCPUs (Intel Xeon).", "r²SCAN response to a field in VASP, with no result, 2 runs: 43 to 1,941 s each on 16 vCPUs (Intel Xeon)."]}